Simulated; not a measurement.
{"material": "amorphous La₂Hf₂O₇", "defect": "Ge in place of Hf", "method": "These results are calculated by density functional theory, in the hybrid HSE06 unless a key names another functional. The film is modelled by 6 periodic cells, with no surface, which were chosen from 8 for a low energy and a wide gap. First the learned potential PET-MAD-S 1.6 quenched them from the melt at about 80 K/ps, with springs to keep hot anions from pairing. r²SCAN then aged each by keeping whichever of over 100 local disturbances lowered it, and r²SCAN+rVV10 relaxed it to zero stress. Plain r²SCAN then relaxed its atoms once more. Each site is a random Hf atom of a cell. The film only relaxes about the defect, and isn't melted or annealed with it, so an impurity that was there during growth may be bonded otherwise. Our plane-wave PAW DFT code relaxed each charge at fixed volume and spin, first in r²SCAN (500 eV) from distorted starts and from the neighbouring charges' structures, and then in HSE06 (450 eV) from the best of those, at Γ. Spin–orbit coupling and zero-point motion are left out. Charged cells have Kumagai and Oba's correction, and vertical levels that of Gake et al., both in our own code, with the film's dielectric constants from perturbation theory in r²SCAN, at Γ in one to three of its cells.", "known_error": "In our tests, mostly on vacancies, H and main-group guests in oxides and nitrides, a site's thermodynamic level in HSE06 moved by 0.05 eV in VASP at the same structures (root mean square), by 0.2 in a cell four times as large, and by 0.2 with 60% more starts, which moved a mean of six sites by 0.1. Most hardly moved, and a few by 1 eV or more. Those starts moved HSE06's vertical levels by 0.4 eV, and formation energies in both HSE06 and r²SCAN by 0.2, apart from two sites in Si₃N₄. Where we compared them, HSE06's gaps of such cells lay from about 1.5 eV under measured ones (SiO₂ and AlN) to about 1 over (Nb₂O₅), so whether a level near an edge is in a real film's gap isn't settled.", "check_against_measurements": "In HSE06, eleven vertical levels in amorphous oxides were 0.9 eV from measured absorption, photoemission and detrapping energies (root mean square), which misses our bar of 0.6, though an absorption also has the attraction that these leave out. The error in a change was 1.2 eV, against 2.1 for predicting none. HSE06's thermodynamic levels in two silicate glasses failed against redox potentials in melts: under 80% of pairs were in order, and changes were worse than predicting none. A melt compensates each charge and these cells don't, and the errors follow the defect's charge, by about 1 eV for each unit.", "definitions": "A level is the Fermi level at which two relaxed charges are equal in energy, whatever barrier lies between them. A vertical level keeps the atoms of its first charge, and has no attraction between electron and hole. Each method's edges are its own highest filled and lowest empty levels of the same cell with nothing added. They can be tail states, and they and the film's own traps can lie on the miscoordinated atoms that a fast quench leaves. U is the level at which a charge gains an electron less that at which it loses one. It is given only at sites where every carrier is on or beside the defect, and the spin on the Ge changes in both steps with no bond between anions made or broken, so its mean needn't be the difference of the mean levels. A carrier counts as spread if under about half of it lies in a sphere of 15 atoms' volume. So small a cell can't hold a shallow, hydrogen-like state. A state with no unpaired electron is spin-restricted. Each method has its own state of each charge, which is the lowest that it found, except that one with a spread carrier has to be 0.7 eV lower to count, and one with a carrier trapped elsewhere 0.5 eV. Charges that weren't tried can be lower, as the film itself can trap further carriers. A bond is any contact within 0.45 Å of the covalent radii's sum that no third atom bridges at over 80°. Formation energies have the Fermi level at the method's own valence edge, and exchange atoms with Ge and hcp Hf. They leave out what the glass itself gained, where undoing the defect shows a gain. If the Ge held all the change, its formal valence would be the charge plus 4. An atom's spin or share is that in its Voronoi cell.", "charges_tried": ["+1", "0", "−1", "−2"], "site": "3 of 6", "place_angstrom": [3.46, 4.99, 1.31], "bonds_of_the_Hf_that_was_there_in_r2scan": "O at 1.97, O at 2.06, O at 2.09, O at 2.09, O at 2.22, O at 2.28 Å", "the_host_cells_atoms_by_number_of_bonds_in_r2scan": {"Hf": {"5": 3, "6": 16, "7": 1}, "La": {"5": 1, "6": 3, "7": 7, "8": 8, "9": 1}, "O": {"3": 20, "4": 47, "5": 3}}, "structure_before_relaxing_made_from_the_r2scan_host": {"lattice_angstrom": [[11.878, 0.213, 0.035], [0.215, 11.761, 0.107], [0.031, 0.102, 11.601]], "positions_angstrom": {"Hf1": [8.32, 0.22, 1.72], "Hf2": [8.9, 5.42, 9.93], "Hf3": [9.6, 3.2, 1.26], "Hf4": [8.86, 8.99, 3.37], "Hf5": [3.09, 10.81, 6.84], "Hf6": [11.25, 7.83, 5.2], "Hf7": [8.63, 0.11, 5.78], "Hf8": [8.34, 3.37, 7.38], "Hf9": [8.2, 1.29, 10.08], "Hf10": [3.01, 11.13, 1.53], "Hf11": [10.87, 5.51, 7.36], "Hf12": [6.69, 7.65, 9.82], "Hf13": [4.72, 1.98, 1.8], "Hf14": [6.96, 2.97, 3.93], "Hf15": [0.87, 2.73, 1.65], "Hf16": [2.46, 3.64, 7.59], "Hf17": [12.36, 8.85, 8.2], "Hf18": [5.81, 8.55, 2.03], "Hf19": [4.3, 4.86, 4.51], "La20": [11.92, 11.23, 11.11], "La21": [5.7, 1.19, 7.35], "La22": [5.98, 11.13, 4.28], "La23": [7.05, 5.65, 1.49], "La24": [11.6, 6.52, 1.8], "La25": [3.09, 8.28, 11.35], "La26": [5.18, 4.05, 9.68], "La27": [0.02, 12.08, 7.2], "La28": [9.1, 9.24, 11.42], "La29": [11.3, 2.83, 9.51], "La30": [7.27, 6.34, 5.54], "La31": [2.79, 1.07, 9.82], "La32": [2.66, 8.25, 4.17], "La33": [1.42, 5.57, 10.1], "La34": [-1.32, 3.19, 4.52], "La35": [8.71, 8.99, 7.62], "La36": [4.11, 7.35, 7.68], "La37": [5.72, 10.82, 10.55], "La38": [2.62, 1.7, 4.64], "La39": [11.44, -0.19, 3.33], "O40": [7.03, 1.4, 5.2], "O41": [1.76, 3.27, 9.64], "O42": [10.84, 7.6, 7.4], "O43": [2.39, 10.52, -0.37], "O44": [8.33, 1.93, 0.34], "O45": [7.36, 10.03, 2.22], "O46": [9.73, 1.57, 2.54], "O47": [10.02, 0.65, 9.77], "O48": [0.94, 5.0, 7.61], "O49": [10.21, 10.87, 1.39], "O50": [0.65, 0.71, 9.46], "O51": [1.02, 7.27, 0.22], "O52": [3.57, 5.73, 11.05], "O53": [6.6, 7.38, 7.77], "O54": [8.24, 3.83, 5.38], "O55": [6.61, 1.35, 2.47], "O56": [8.28, 1.33, 7.6], "O57": [9.63, 7.95, 1.83], "O58": [4.84, 8.41, 9.79], "O59": [9.13, 5.0, 0.32], "O60": [3.68, 9.11, 6.22], "O61": [1.93, 9.9, 2.62], "O62": [4.82, 9.22, 3.61], "O63": [3.64, 5.18, 8.39], "O64": [3.09, 3.83, 5.69], "O65": [1.45, 10.37, 8.0], "O66": [6.83, 5.65, 10.36], "O67": [10.8, 9.4, 4.0], "O68": [7.43, 9.58, 9.54], "O69": [8.7, 3.3, 9.53], "O70": [5.19, 3.88, 1.0], "O71": [4.59, 9.8, 0.91], "O72": [10.36, 1.11, 5.24], "O73": [10.9, 5.29, 9.55], "O74": [10.77, 5.75, 5.37], "O75": [11.31, 2.68, 0.22], "O76": [8.23, 3.85, 2.61], "O77": [10.13, 10.65, 6.89], "O78": [1.21, 0.68, 1.27], "O79": [7.32, 10.61, 6.35], "O80": [3.87, 0.41, 2.86], "O81": [4.89, 2.86, 3.86], "O82": [4.78, 6.4, 5.62], "O83": [0.61, 7.05, 3.71], "O84": [8.97, 8.03, 5.23], "O85": [11.13, 9.45, 9.7], "O86": [3.12, 5.68, 3.22], "O87": [3.99, 2.48, 8.36], "O88": [1.44, 4.62, 0.89], "O89": [6.41, 3.6, 7.66], "O90": [7.94, 11.42, 11.49], "O91": [1.64, 11.42, 5.45], "O92": [8.78, 5.41, 7.77], "O93": [8.81, 7.41, 9.81], "O94": [6.26, 4.95, 3.9], "O95": [1.96, 7.69, 9.03], "O96": [2.93, 2.95, 2.04], "O97": [4.73, 6.87, 1.54], "O98": [4.23, 11.32, 8.5], "O99": [11.12, 4.16, 2.37], "O100": [0.59, 2.06, 3.55], "O101": [10.52, 3.43, 7.15], "O102": [0.98, 8.34, 6.09], "O103": [6.22, 1.19, 9.64], "O104": [4.39, 12.73, 11.95], "O105": [6.98, 8.09, 11.87], "O106": [1.58, 1.91, 6.97], "O107": [7.24, 7.52, 3.21], "O108": [8.74, 11.14, 3.92], "O109": [4.19, 0.26, 5.72], "Ge110": [3.46, 4.99, 1.31]}}, "gap_in_hse06_ev": 5.34, "gap_in_r2scan_ev": 4.25, "levels": [{"charges": "+1/0", "above_valence_edge_in_hse06_ev": 0.9, "below_conduction_edge_in_hse06_ev": 4.45, "above_valence_edge_in_r2scan_ev": 0.22, "notes_on_hse06": ["Here a carrier lies mainly on the film's atoms beyond the defect's first neighbours at charge +1, in a trap that the film has anyway or that the defect made."]}, {"charges": "0/−1", "above_valence_edge_in_hse06_ev": 4.47, "below_conduction_edge_in_hse06_ev": 0.87, "above_valence_edge_in_r2scan_ev": 3.56}, {"charges": "−1/−2", "above_valence_edge_in_hse06_ev": 2.86, "below_conduction_edge_in_hse06_ev": 2.48, "above_valence_edge_in_r2scan_ev": 2.13}, {"charges": "0/−2", "above_valence_edge_in_hse06_ev": 3.67, "below_conduction_edge_in_hse06_ev": 1.68, "above_valence_edge_in_r2scan_ev": 2.85}], "vertical_levels": [{"from_charge": "−1", "to_charge": "0", "above_valence_edge_in_hse06_ev": 2.37, "below_conduction_edge_in_hse06_ev": 2.98}, {"from_charge": "−1", "to_charge": "−2", "above_valence_edge_in_hse06_ev": 5.1, "below_conduction_edge_in_hse06_ev": 0.24}, {"from_charge": "−2", "to_charge": "−1", "above_valence_edge_in_hse06_ev": 0.78, "below_conduction_edge_in_hse06_ev": 4.56}], "u_by_charge_in_hse06_ev": {"−1": -1.62}, "states_in_hse06": [{"charge": "+1", "unpaired_electrons": 1, "carriers": "some trapped elsewhere in the film", "lowest_of_the_charges_tried_at_fermi_levels": "below 0.90 eV", "formation_energy_in_r2scan_ev": 5.3, "correction_included_in_hse06_ev": -0.07, "bonds_of_the_added_Ge": "O at 1.73, O at 1.73, O at 1.78, O at 1.80 Å", "atoms_with_most_spin": [{"atom": "O62", "spin": 0.65, "from_the_added_atom_angstrom": 5.3, "bonds": "Hf at 2.08, La at 2.49, La at 2.56, Hf at 2.80 Å"}, {"atom": "O71", "spin": 0.32, "from_the_added_atom_angstrom": 5.0, "bonds": "Hf at 2.14, Hf at 2.23, La at 2.51, La at 2.68 Å"}], "other_minima": [{"uncorrected_energy_over_this_in_hse06_ev": 0.16, "unpaired_electrons": 1}, {"uncorrected_energy_over_this_in_hse06_ev": 0.25, "unpaired_electrons": 1}, {"uncorrected_energy_over_this_in_hse06_ev": 0.37, "unpaired_electrons": 1}], "unpaired_electrons_tried_in_either_method": [1], "starts": {"HSE06": 4, "r²SCAN": 16}, "largest_force_ev_per_angstrom": 0.018, "relaxed_positions_of_atoms_that_moved_over_0.15_angstrom": {"Hf3": [9.5, 3.25, 1.38], "Hf4": [8.96, 9.18, 3.53], "Hf5": [3.22, 10.79, 6.93], "Hf13": [4.87, 1.94, 1.63], "Hf15": [0.76, 2.62, 1.57], "Hf18": [6.06, 8.52, 2.13], "Hf19": [4.35, 4.94, 4.35], "La23": [6.66, 5.3, 1.06], "La24": [11.45, 6.51, 1.84], "La25": [2.9, 8.29, 11.31], "La26": [5.23, 3.9, 9.57], "La28": [8.96, 9.17, 11.56], "La30": [6.9, 6.88, 5.39], "La32": [2.53, 8.33, 4.24], "La34": [-0.97, 3.13, 4.75], "La36": [3.92, 7.3, 7.63], "O40": [6.89, 1.32, 5.17], "O45": [7.56, 9.97, 1.92], "O48": [0.98, 5.14, 7.66], "O52": [3.63, 5.69, 11.54], "O53": [6.41, 7.43, 7.68], "O54": [8.59, 3.37, 5.31], "O55": [6.58, 1.14, 2.43], "O57": [9.48, 7.93, 2.03], "O58": [4.7, 8.28, 9.78], "O61": [1.79, 10.06, 2.74], "O62": [4.53, 9.4, 3.21], "O64": [3.25, 3.9, 5.6], "O66": [6.78, 5.61, 10.19], "O67": [10.88, 9.49, 4.14], "O70": [5.46, 3.38, 0.38], "O71": [4.5, 9.52, 1.07], "O72": [10.5, 1.02, 5.23], "O74": [10.94, 5.73, 5.44], "O76": [7.9, 3.88, 2.51], "O78": [1.23, 0.67, 1.08], "O81": [4.98, 3.14, 3.38], "O82": [4.35, 6.66, 5.34], "O86": [3.16, 5.52, 2.8], "O87": [3.85, 2.4, 8.2], "O88": [1.18, 4.58, 0.88], "O89": [6.43, 3.46, 7.66], "O91": [1.81, 11.5, 5.63], "O94": [6.29, 4.71, 4.89], "O96": [2.92, 2.96, 1.54], "O97": [5.89, 6.63, 2.75], "O100": [0.72, 1.94, 3.45], "O104": [4.44, 12.44, 11.96], "O105": [6.75, 7.92, 11.88], "O106": [1.24, 2.31, 6.59], "O107": [6.94, 8.78, 4.03], "Ge110": [2.9, 4.74, 1.28]}}, {"charge": "0", "unpaired_electrons": 0, "lowest_of_the_charges_tried_at_fermi_levels": "above 0.90 eV and below 3.67 eV", "formation_energy_in_r2scan_ev": 5.53, "bonds_of_the_added_Ge": "O at 1.73, O at 1.73, O at 1.78, O at 1.79 Å", "other_minima": [{"uncorrected_energy_over_this_in_hse06_ev": 0.28, "unpaired_electrons": 0}], "unpaired_electrons_tried_in_either_method": [0], "starts": {"HSE06": 2, "r²SCAN": 15}, "largest_force_ev_per_angstrom": 0.028, "relaxed_positions_of_atoms_that_moved_over_0.15_angstrom": {"Hf3": [9.49, 3.27, 1.38], "Hf4": [8.92, 9.18, 3.5], "Hf5": [3.19, 10.8, 6.97], "Hf10": [3.2, 10.92, 1.67], "Hf12": [6.59, 7.62, 9.69], "Hf13": [4.85, 1.94, 1.64], "Hf15": [0.78, 2.56, 1.54], "Hf19": [4.3, 4.92, 4.35], "La23": [6.65, 5.36, 1.06], "La25": [2.89, 8.32, 11.21], "La26": [5.24, 3.88, 9.6], "La28": [8.96, 9.16, 11.54], "La30": [6.85, 6.91, 5.33], "La31": [2.78, 1.13, 10.03], "La32": [2.59, 8.43, 4.24], "La34": [-1.03, 3.12, 4.7], "La36": [3.91, 7.25, 7.61], "O40": [6.88, 1.32, 5.18], "O43": [2.33, 10.42, -0.26], "O45": [7.53, 10.0, 1.89], "O51": [0.89, 7.17, 0.21], "O52": [3.63, 5.69, 11.54], "O53": [6.44, 7.41, 7.64], "O54": [8.56, 3.39, 5.29], "O55": [6.58, 1.18, 2.45], "O57": [9.49, 7.94, 2.0], "O58": [4.69, 8.21, 9.69], "O61": [1.75, 10.05, 2.71], "O62": [4.43, 9.61, 3.15], "O63": [3.58, 5.15, 8.53], "O64": [3.24, 3.88, 5.64], "O66": [6.78, 5.61, 10.18], "O67": [10.85, 9.5, 4.13], "O70": [5.46, 3.4, 0.41], "O71": [4.56, 9.5, 0.74], "O74": [10.96, 5.73, 5.41], "O75": [11.15, 2.65, 0.24], "O76": [7.87, 3.9, 2.49], "O78": [1.27, 0.67, 1.06], "O80": [3.79, 0.55, 2.87], "O81": [4.93, 3.11, 3.41], "O82": [4.32, 6.66, 5.31], "O86": [3.11, 5.45, 2.81], "O87": [3.85, 2.39, 8.27], "O88": [1.16, 4.55, 0.85], "O90": [8.03, 11.42, 11.35], "O91": [1.79, 11.47, 5.62], "O94": [6.27, 4.74, 4.81], "O96": [2.92, 2.94, 1.47], "O97": [5.75, 6.73, 2.67], "O98": [4.24, 11.33, 8.66], "O100": [0.69, 1.95, 3.45], "O104": [4.49, 12.39, 12.0], "O105": [6.76, 7.93, 11.85], "O106": [1.26, 2.25, 6.65], "O107": [6.9, 8.8, 3.98], "Ge110": [2.89, 4.72, 1.25]}}, {"charge": "−1", "unpaired_electrons": 1, "carriers": "on or beside the defect", "formation_energy_in_r2scan_ev": 9.08, "correction_included_in_hse06_ev": 0.21, "bonds_of_the_added_Ge": "O at 1.82, O at 1.84, O at 1.85, O at 2.04 Å", "atoms_with_most_spin": [{"atom": "Ge110", "spin": 0.39}, {"atom": "O52", "spin": 0.14, "from_the_added_atom_angstrom": 1.8, "bonds": "Ge at 1.82, La at 2.49, La at 2.55 Å"}, {"atom": "O86", "spin": 0.14, "from_the_added_atom_angstrom": 1.8, "bonds": "Ge at 1.84, Hf at 2.05, La at 2.81 Å"}, {"atom": "O96", "spin": 0.12, "from_the_added_atom_angstrom": 2.0, "bonds": "Ge at 2.04, Hf at 2.08, Hf at 2.11, La at 3.08 Å"}], "other_minima": [{"uncorrected_energy_over_this_in_hse06_ev": 0.35, "unpaired_electrons": 1}, {"uncorrected_energy_over_this_in_hse06_ev": 0.94, "unpaired_electrons": 1}], "unpaired_electrons_tried_in_either_method": [1], "starts": {"HSE06": 3, "r²SCAN": 28}, "largest_force_ev_per_angstrom": 0.015, "relaxed_positions_of_atoms_that_moved_over_0.15_angstrom": {"Hf3": [9.51, 3.26, 1.38], "Hf4": [8.92, 9.17, 3.51], "Hf10": [3.19, 10.9, 1.68], "Hf13": [4.79, 1.94, 1.64], "Hf15": [0.82, 2.6, 1.62], "Hf19": [4.31, 4.97, 4.31], "La23": [6.57, 5.29, 1.06], "La25": [2.88, 8.32, 11.22], "La26": [5.28, 3.84, 9.54], "La28": [8.95, 9.15, 11.59], "La30": [6.89, 6.88, 5.4], "La34": [-1.01, 3.13, 4.73], "La36": [3.93, 7.28, 7.64], "O40": [6.9, 1.31, 5.17], "O45": [7.52, 9.97, 1.91], "O51": [0.8, 7.2, 0.16], "O52": [3.55, 5.94, 11.55], "O53": [6.45, 7.41, 7.68], "O54": [8.57, 3.4, 5.3], "O55": [6.56, 1.17, 2.44], "O57": [9.5, 7.94, 2.03], "O58": [4.71, 8.29, 9.7], "O61": [1.76, 9.94, 2.68], "O62": [4.43, 9.54, 3.16], "O64": [3.25, 3.93, 5.61], "O66": [6.77, 5.59, 10.18], "O67": [10.83, 9.55, 4.17], "O70": [5.45, 3.3, 0.32], "O71": [4.57, 9.51, 0.75], "O74": [10.97, 5.74, 5.45], "O76": [7.86, 3.87, 2.48], "O81": [4.95, 3.08, 3.46], "O82": [4.4, 6.63, 5.38], "O86": [2.92, 5.72, 3.01], "O87": [3.87, 2.38, 8.22], "O89": [6.44, 3.45, 7.58], "O91": [1.78, 11.5, 5.58], "O94": [6.3, 4.76, 4.77], "O96": [2.89, 2.84, 1.76], "O97": [5.68, 6.68, 2.67], "O104": [4.43, 12.4, 12.0], "O105": [6.76, 7.89, 11.88], "O106": [1.29, 2.26, 6.63], "O107": [6.91, 8.74, 3.98], "Ge110": [3.1, 4.83, 1.41]}}, {"charge": "−2", "unpaired_electrons": 0, "carriers": "on or beside the defect", "lowest_of_the_charges_tried_at_fermi_levels": "above 3.67 eV", "formation_energy_in_r2scan_ev": 11.22, "correction_included_in_hse06_ev": 0.55, "bonds_of_the_added_Ge": "O at 1.81, O at 1.91, O at 1.91 Å", "unpaired_electrons_tried_in_either_method": [0, 2], "starts": {"HSE06": 2, "r²SCAN": 44}, "largest_force_ev_per_angstrom": 0.042, "relaxed_positions_of_atoms_that_moved_over_0.15_angstrom": {"Hf3": [9.49, 3.22, 1.44], "Hf5": [3.13, 10.9, 7.05], "Hf12": [6.47, 7.52, 9.84], "Hf13": [4.81, 1.91, 1.52], "Hf14": [6.88, 3.21, 4.11], "Hf15": [0.76, 2.52, 1.51], "Hf16": [2.39, 3.72, 7.24], "Hf18": [5.89, 8.29, 2.25], "Hf19": [4.12, 5.16, 4.06], "La23": [6.52, 5.17, 1.02], "La24": [11.82, 6.43, 1.93], "La25": [3.25, 8.18, 11.19], "La26": [5.16, 4.18, 9.41], "La28": [9.0, 9.08, 11.56], "La30": [7.65, 6.32, 5.67], "La31": [2.84, 1.35, 9.91], "La32": [2.58, 8.54, 4.38], "La33": [1.47, 5.59, 9.92], "La34": [-0.92, 3.11, 4.76], "La35": [8.67, 9.1, 7.75], "O40": [6.91, 1.45, 5.07], "O41": [1.71, 3.37, 9.37], "O43": [2.28, 10.25, -0.31], "O45": [7.5, 9.78, 2.04], "O46": [9.56, 1.54, 2.62], "O47": [10.07, 0.74, 9.62], "O48": [0.95, 5.18, 7.43], "O50": [0.77, 0.85, 9.37], "O51": [1.25, 7.02, 0.23], "O52": [4.66, 6.45, 10.08], "O54": [8.46, 3.82, 5.36], "O55": [6.46, 0.94, 2.26], "O56": [8.33, 1.37, 7.42], "O57": [9.8, 7.9, 1.95], "O58": [4.88, 8.86, 9.59], "O60": [3.7, 9.23, 6.39], "O61": [1.82, 10.15, 2.79], "O63": [3.48, 5.19, 8.14], "O64": [3.29, 3.81, 5.38], "O65": [1.4, 10.43, 8.13], "O66": [6.95, 5.45, 10.24], "O68": [7.43, 9.45, 9.67], "O70": [5.4, 3.28, 0.17], "O71": [4.51, 9.5, 1.03], "O75": [11.07, 2.47, 0.3], "O76": [7.85, 3.88, 2.53], "O78": [1.21, 0.59, 0.96], "O81": [5.03, 3.25, 3.12], "O82": [3.75, 6.67, 5.23], "O83": [0.66, 7.14, 3.83], "O84": [9.09, 8.17, 5.39], "O86": [2.53, 5.09, 2.74], "O87": [3.82, 2.48, 8.06], "O88": [1.03, 4.34, 0.54], "O90": [8.07, 11.38, 11.43], "O91": [1.74, 11.54, 5.7], "O94": [6.07, 4.93, 4.76], "O96": [2.85, 2.77, 1.39], "O97": [5.03, 6.44, 2.4], "O98": [4.19, 11.55, 8.65], "O99": [11.06, 4.07, 2.49], "O100": [0.64, 1.83, 3.39], "O102": [0.89, 8.55, 6.19], "O103": [6.35, 1.09, 9.54], "O104": [4.38, 12.38, 11.87], "O105": [6.7, 7.73, 11.95], "O106": [1.09, 2.41, 6.32], "O107": [7.33, 7.63, 3.57], "O108": [8.61, 11.07, 3.9], "Ge110": [2.86, 4.64, 1.02]}}]}